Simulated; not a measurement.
{"formula": "Bi2SnTe4", "space_group": "R-3m", "property": "infrared spectrum", "method": {"name": "r²SCAN+rVV10, from the harmonic vibrations at Γ and the Born charges, with the response to a field in r²SCAN", "program": "dft", "known_error": "In our tests of r²SCAN on 200 measured infrared and Raman lines of 41 crystals, half of the frequencies were within 1.6% and nine in ten within 7%, soft ones worst, but no intensity was compared with a measurement."}, "notes": ["By symmetry, the optical modes are 3A1g + 3Eg, seen in Raman spectra alone; and 3A2u + 3Eu, seen in infrared spectra alone.", "Only a few kinds of bond are examined in naming a mode's motion, so it may also stretch others.", "The lines are at their harmonic, transverse frequencies. Stability away from Γ wasn't calculated. Intensities are areas, averaged over directions and for a mole of the formula as it's written. A relative one has the largest as 100, and is null where symmetry forbids the line. Brackets give the direction of the field that is absorbed. Only the main shares of the kinetic energy are given.", "The remaining notes are on the crystal's structure and ground state.", "Without spin–orbit coupling, the gap in r²SCAN+rVV10 of a compound of Pb, Bi or Po can be far wider than the real one, as it is in PbTe and Bi₂Te₃.", "With spin–orbit coupling a gap in r²SCAN+rVV10 is usually too narrow, so it needn't be nearer the real one than the gap without."], "caution": "Some of these results are doubtful; see the notes after them.", "values": {"infrared_active_lines": 6, "strongest_line_cm-1": 60, "its_intensity_km_per_mol": 2194, "total_intensity_km_per_mol": 4591, "highest_polar_longitudinal_frequency_cm-1": 142, "lines": [{"frequency_cm-1": 29, "symmetry": "Eg", "relative_intensity": null, "raman_active": true, "kinetic_energy": "Bi 71%, Te 29%"}, {"frequency_cm-1": 45, "symmetry": "A1g", "relative_intensity": null, "raman_active": true, "kinetic_energy": "Bi 54%, Te 46%"}, {"frequency_cm-1": 52, "symmetry": "Eu (⊥ c)", "relative_intensity": 80, "raman_active": false, "kinetic_energy": "Te 47%, Bi 46%", "motion": "stretches Bi–Te"}, {"frequency_cm-1": 60, "symmetry": "Eu (⊥ c)", "relative_intensity": 100, "raman_active": false, "kinetic_energy": "Sn 70%, Te 29%"}, {"frequency_cm-1": 80, "symmetry": "A2u (∥ c)", "relative_intensity": 4, "raman_active": false, "kinetic_energy": "Te 63%, Sn 20%, Bi 17%"}, {"frequency_cm-1": 95, "symmetry": "Eg", "relative_intensity": null, "raman_active": true, "kinetic_energy": "Te 87%", "motion": "stretches Bi–Te"}, {"frequency_cm-1": 106, "symmetry": "Eg", "relative_intensity": null, "raman_active": true, "kinetic_energy": "Te 84%, Bi 16%", "motion": "stretches Bi–Te"}, {"frequency_cm-1": 107, "symmetry": "Eu (⊥ c)", "relative_intensity": 2, "raman_active": false, "kinetic_energy": "Te 75%"}, {"frequency_cm-1": 114, "symmetry": "A1g", "relative_intensity": null, "raman_active": true, "kinetic_energy": "Te 100%"}, {"frequency_cm-1": 117, "symmetry": "A2u (∥ c)", "relative_intensity": 24, "raman_active": false, "kinetic_energy": "Sn 50%, Te 40%"}, {"frequency_cm-1": 141, "symmetry": "A2u (∥ c)", "relative_intensity": 0, "raman_active": false, "kinetic_energy": "Te 48%, Bi 33%, Sn 19%"}, {"frequency_cm-1": 143, "symmetry": "A1g", "relative_intensity": null, "raman_active": true, "kinetic_energy": "Te 54%, Bi 46%", "motion": "stretches Bi–Te"}]}, "structure": {"cell": {"a": 4.416, "c": 42.382}, "sites": [["Bi", "6c", 0, 0, 0.4253], ["Sn", "3a", 0, 0, 0], ["Te", "6c", 0, 0, 0.132], ["Te", "6c", 0, 0, 0.2897]], "relaxed_in": "r²SCAN+rVV10", "starting_structure": "a calculated one from the Materials Project"}, "ground_state": {"method": "r²SCAN+rVV10", "program": "dft", "energy_above_hull_meV_per_atom": 0, "magnetic_order": "none"}, "notes_on_the_results": {"notes": ["The Born charges, as means over directions and each element's atoms, are 6.70 for Bi, 5.72 for Sn and −4.78 for Te. A line's dipole needn't follow from the mean Born charges, since their principal values run from 3.70 to 8.21 for Bi, from 4.15 to 6.51 for Sn and from −6.36 to −1.23 for Te.", "Spin–orbit coupling closes the gap in r²SCAN+rVV10, so these values, which leave it out, may be far off.", "The remaining notes are on the crystal's structure and ground state.", "Learned potentials relaxed some other structures of this formula and put them higher, and DFT didn't calculate them, so one may still be lower."]}, "run_times": {"this_property": ["r²SCAN+rVV10 finite-difference Γ-point phonons with their ground state (7 atoms, 169 k-points): 28 s on 16 vCPUs (AMD EPYC).", "r²SCAN DFPT permittivity and Born charges with their ground state (7 atoms, 169 k-points, 289-point k-mesh for the density and further k-points of its own for the field's response): 11 min on 4 vCPUs (Intel Xeon Platinum 8488C).", "Together these used 53 vCPU-minutes."]}}